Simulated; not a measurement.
{"material": "amorphous SiO₂/largely crystalline HfO₂ with an oxide layer of 75% W and 25% Y", "family": "dipole layers between amorphous silica and largely crystalline hafnia", "design": {"dopant": "Y", "codopant": "W", "share": 75}, "added_cations_1e14_per_cm2": {"W": 5.44, "Y": 1.81}, "method": "Learned potentials made this structure. NEP89 quenched the two films, and PET-MAD relaxed them, and then, with every mass set to 25 u, melted the middle of the stack at 5000 K, held it at 3200 K for 4.5 ps, cooled it to 1400 K in 9 ps and then to 100 K, and relaxed it. r²SCAN at 500 eV (PAW, Γ point, dipole correction) then relaxed it for up to 12 steps, towards 0.12 eV/Å. Atoms tagged 0 stayed where the potentials put them, and those tagged 2 moved as one body. The undoped stacks' and crystalline oxides' values were calculated beforehand in the DFT code, with the same PAW files. A threshold shift is the vacuum step of a blank, which is the same stack with a layer of HfO₂, less this stack's.", "check_against_measurements": "This method missed its check: for six elements, differences between mean shifts were 0.32 V off, where 0.25 was allowed and predicting no change gives 0.44. That supports a large change's direction, and not its size. The other quantities are unchecked. No measured shift was compared for W. Measured with Y alone, in other stacks: −0.14 V for 0.1 nm of its oxide, and −0.22 V for 0.7 nm (Zheng et al., IEEE Transactions on Electron Devices, 2022).", "limits": "There is no silicon channel, gate metal or fixed charge, and the layer was put at the interface by hand. The potentials have no explicit long-range electrostatics. PET-MAD's energies favour large dipoles more than r²SCAN's do, so it probably exaggerates differences between layers. The slab's free faces can set its gap. The melt's height is fixed by an assumed volume for each oxide, which the added thickness mostly repeats.", "note": "This is one small glass. Its step scatters from glass to glass by 0.6 to 1.2 V, depending on the layer, so only the mean of many is a prediction. A state's shares are as the DFT code divides it among the atoms, and another division would give other shares.", "zero_of_the_shifts": "The blank only adds HfO₂ to HfO₂, which should shift nothing, yet its vacuum step lies 0.26 ± 0.05 V from that of the stack with no layer, for an unknown cause. So the zero of these shifts is unsure by about that much, and those from the blank were mostly more negative than the measured ones. This layer's mean shift is negative from the blank and positive from the stack with no layer, so the calculation doesn't show which way it moves a threshold.", "threshold_shift_of_all_cells_V": {"mean": -0.235, "standard_error": 0.076, "cells": 127, "mean_from_the_stack_with_no_layer": 0.027}, "r2SCAN": {"vacuum_step_hafnia_less_silica_eV": -1.589, "slab_gap_eV": 3.212, "highest_filled_state_shares": {"Si": 0.0, "O": 0.95, "Hf": 0.04, "W": 0.0, "Y": 0.0}, "lowest_empty_state_shares": {"Si": 0.0, "O": 0.38, "Hf": 0.06, "W": 0.56, "Y": 0.0}, "threshold_shift_V": -0.277, "largest_force_left_eV_per_angstrom": 2.852, "dopants": {"W": {"effective_coordination_number": 4.83, "oxygen_bond_angstrom": 1.855, "share_of_its_oxygens_on_Si": 0.21, "share_of_its_oxygens_on_Hf": 0.46}, "Y": {"effective_coordination_number": 5.55, "oxygen_bond_angstrom": 2.291, "share_of_its_oxygens_on_Si": 0.5, "share_of_its_oxygens_on_Hf": 0.08}}, "Si_O_Si_bridges": 43, "oxygens_on_one_Si": 11, "O_O_bonds": 0}, "structure_from_the_learned_potentials": {"cell_angstrom": [10.5, 10.5, 30.0], "elements": "Si O O O O Si O Si O O O O O O O O Si O O O O Si Si O Si Si Si Si O O O O O O O O O Si O O O Si Si O O O Si O Si Si Si Si O O Si O O O O O O O Si Si O O Si Si O Si O O O O O O O Hf O O O O O O Hf Hf Hf Hf Hf Hf Hf O O Hf Hf Hf Hf Hf Hf Hf Hf Hf Hf O O O O O Hf O O O Hf O O Hf O O O O O O O O O O O O O Hf O O Hf O O O O O Hf O O O O O W O O O O O O O W O O Y O O O O O O O W O W W O W Y O O O", "tags": "00000110011001011111111110001000100000011011111001110100100101001111111022111212111212111222212111111221221221112122111222122212221122221112211211111111111111111111111111111", "positions_angstrom": [[9.438, 1.567, 7.278], [3.667, 6.087, 7.437], [10.252, 8.343, 5.658], [7.912, 2.169, 7.431], [0.241, 3.894, 8.559], [10.405, 4.433, 12.445], [2.57, 1.195, 12.491], [0.986, 3.529, 7.186], [6.335, 0.138, 7.192], [6.812, 5.336, 11.445], [3.816, 6.301, 19.174], [3.45, 8.221, 8.961], [4.907, 9.695, 5.301], [1.583, 2.218, 10.285], [9.073, 8.654, 8.157], [0.753, 9.703, 13.743], [2.191, 2.581, 11.735], [7.259, 10.375, 10.776], [0.99, 3.238, 12.676], [3.401, 3.61, 11.831], [8.437, 6.168, 14.755], [6.195, 6.788, 10.742], [10.14, 0.039, 12.986], [0.224, 5.406, 13.682], [9.875, 4.816, 9.54], [6.342, 1.71, 7.548], [2.511, 9.424, 8.371], [1.383, 8.343, 5.861], [9.246, 8.478, 10.656], [2.467, 2.821, 7.308], [5.47, 8.047, 7.241], [5.261, 2.635, 6.732], [7.305, 1.081, 19.118], [9.355, 0.16, 6.497], [1.267, 4.969, 6.512], [10.402, 2.577, 6.422], [9.43, 6.233, 8.898], [3.481, 10.419, 5.712], [10.253, 1.352, 8.672], [1.681, 10.217, 9.51], [5.115, 6.415, 9.53], [2.72, 5.62, 6.191], [3.988, 0.485, 12.83], [8.496, 4.016, 9.87], [5.974, 1.664, 9.169], [9.248, 1.868, 17.156], [10.296, 5.407, 17.784], [7.583, 8.795, 5.912], [6.082, 9.27, 6.377], [6.306, 1.224, 10.709], [10.006, 6.063, 14.999], [8.784, 7.642, 9.338], [2.229, 6.995, 5.427], [10.443, 0.563, 11.431], [9.071, 9.065, 6.568], [2.196, 9.582, 5.142], [3.768, 3.421, 19.391], [1.453, 8.596, 7.467], [3.56, 4.339, 5.524], [7.229, 7.355, 9.568], [3.37, 10.364, 7.353], [0.143, 5.065, 10.96], [4.518, 7.212, 8.25], [3.714, 2.834, 6.211], [8.718, 9.726, 12.882], [9.639, 1.204, 14.15], [8.03, 9.137, 11.544], [7.719, 3.954, 11.284], [0.027, 5.061, 16.219], [0.669, 0.911, 9.971], [5.032, 0.904, 11.651], [3.457, 1.497, 5.281], [0.297, 9.862, 22.831], [3.801, 2.088, 23.04], [9.204, 6.086, 20.804], [4.573, 10.044, 16.682], [5.532, 0.787, 20.882], [7.3, 0.616, 24.42], [7.24, 3.551, 19.225], [7.296, 9.862, 22.833], [5.592, 3.482, 21.165], [5.539, 8.726, 21.182], [2.152, 0.754, 20.885], [5.548, 7.022, 24.851], [7.278, 4.888, 20.735], [3.799, 0.614, 24.419], [8.952, 2.306, 19.364], [7.317, 10.207, 20.719], [2.123, 7.58, 19.373], [2.048, 8.453, 23.316], [9.048, 3.206, 23.336], [9.046, 4.58, 24.805], [2.049, 1.766, 24.855], [8.845, 7.61, 19.475], [5.548, 8.452, 23.316], [0.299, 10.168, 20.742], [3.565, 1.34, 16.249], [5.62, 2.254, 19.412], [5.512, 7.452, 19.53], [3.772, 4.97, 20.731], [3.857, 10.061, 20.732], [7.297, 5.872, 24.43], [3.797, 5.873, 24.43], [8.995, 8.82, 21.231], [9.047, 7.021, 24.851], [5.546, 9.827, 24.783], [5.484, 6.008, 21.06], [2.046, 4.58, 24.804], [5.549, 3.204, 23.336], [7.26, 8.866, 19.235], [3.767, 0.96, 19.087], [2.096, 8.743, 21.149], [0.298, 5.872, 24.429], [5.312, 2.159, 17.203], [3.796, 4.612, 22.85], [0.299, 0.616, 24.419], [5.846, 7.687, 17.336], [1.742, 8.331, 17.243], [3.772, 9.372, 12.592], [0.297, 4.614, 22.849], [5.548, 4.581, 24.804], [7.298, 4.614, 22.85], [0.233, 8.684, 19.378], [0.298, 2.091, 23.04], [9.051, 9.825, 24.784], [2.047, 7.022, 24.849], [3.825, 8.778, 19.21], [3.798, 7.336, 23.034], [0.297, 7.335, 23.032], [9.048, 8.451, 23.316], [7.191, 6.338, 19.345], [9.097, 3.49, 21.136], [2.05, 3.205, 23.336], [9.049, 1.764, 24.858], [7.298, 7.335, 23.033], [7.3, 2.09, 23.041], [5.89, 8.403, 14.6], [4.951, 6.97, 11.95], [0.315, 4.896, 20.666], [5.551, 1.765, 24.858], [2.049, 9.827, 24.784], [2.005, 6.047, 21.003], [9.078, 0.796, 20.827], [3.793, 9.861, 22.831], [1.315, 8.981, 15.626], [9.312, 6.669, 17.791], [6.978, 2.543, 11.397], [4.4, 6.349, 14.374], [7.071, 7.87, 11.945], [7.434, 10.131, 16.323], [9.972, 4.104, 18.76], [0.46, 1.486, 19.371], [2.293, 2.099, 19.41], [2.805, 8.341, 14.774], [7.304, 2.067, 15.304], [6.627, 6.276, 13.738], [3.897, 3.222, 15.476], [5.757, 4.13, 14.017], [9.986, 9.984, 16.114], [2.188, 2.3, 17.627], [6.567, 4.546, 16.566], [8.826, 4.011, 12.491], [4.366, 0.865, 14.355], [8.853, 0.827, 15.804], [1.834, 3.39, 20.88], [5.942, 3.248, 15.668], [3.678, 7.605, 13.196], [1.971, 0.19, 15.924], [5.952, 9.052, 16.242], [3.446, 4.469, 13.74], [1.034, 5.881, 18.76], [2.373, 6.64, 12.64], [0.195, 7.51, 15.21]]}, "structure_after_r2SCAN": {"cell_angstrom": [10.5, 10.5, 30.0], "elements": "Si O O O O Si O Si O O O O O O O O Si O O O O Si Si O Si Si Si Si O O O O O O O O O Si O O O Si Si O O O Si O Si Si Si Si O O Si O O O O O O O Si Si O O Si Si O Si O O O O O O O Hf O O O O O O Hf Hf Hf Hf Hf Hf Hf O O Hf Hf Hf Hf Hf Hf Hf Hf Hf Hf O O O O O Hf O O O Hf O O Hf O O O O O O O O O O O O O Hf O O Hf O O O O O Hf O O O O O W O O O O O O O W O O Y O O O O O O O W O W W O W Y O O O", "tags": "00000110011001011111111110001000100000011011111001110100100101001111111022111212111212111222212111111221221221112122111222122212221122221112211211111111111111111111111111111", "positions_angstrom": [[9.438, 1.567, 7.278], [3.667, 6.087, 7.437], [10.252, 8.343, 5.658], [7.912, 2.169, 7.431], [0.241, 3.894, 8.559], [10.294, 4.34, 12.347], [2.759, 1.469, 12.651], [0.986, 3.529, 7.186], [6.335, 0.138, 7.192], [6.808, 5.388, 11.389], [3.439, 6.838, 18.651], [3.45, 8.221, 8.961], [4.907, 9.695, 5.301], [1.666, 2.16, 10.317], [9.073, 8.654, 8.157], [0.64, 9.993, 13.515], [2.129, 2.676, 11.763], [7.259, 10.413, 10.632], [0.768, 3.079, 12.64], [2.989, 3.998, 11.842], [8.441, 6.448, 14.154], [6.182, 6.796, 10.684], [9.922, 0.212, 12.793], [0.294, 5.415, 13.465], [9.838, 4.804, 9.497], [6.342, 1.71, 7.548], [2.511, 9.424, 8.371], [1.383, 8.343, 5.861], [9.176, 8.441, 10.66], [2.467, 2.821, 7.308], [5.47, 8.047, 7.241], [5.261, 2.635, 6.732], [6.912, 1.645, 18.65], [9.355, 0.16, 6.497], [1.267, 4.969, 6.512], [10.402, 2.577, 6.422], [9.43, 6.233, 8.898], [3.481, 10.419, 5.712], [10.253, 1.352, 8.672], [1.682, 10.213, 9.51], [5.101, 6.395, 9.504], [2.72, 5.62, 6.191], [4.083, 0.522, 12.758], [8.456, 4.02, 9.828], [5.935, 1.727, 9.132], [8.935, 2.126, 16.785], [9.939, 5.906, 17.363], [7.583, 8.795, 5.912], [6.082, 9.27, 6.377], [6.328, 1.26, 10.628], [9.951, 6.345, 14.562], [8.76, 7.627, 9.313], [2.229, 6.995, 5.427], [10.296, 0.642, 11.271], [9.071, 9.065, 6.568], [2.196, 9.582, 5.142], [3.367, 3.954, 18.977], [1.453, 8.596, 7.467], [3.56, 4.339, 5.524], [7.212, 7.321, 9.485], [3.37, 10.364, 7.353], [0.113, 4.99, 10.912], [4.518, 7.212, 8.25], [3.714, 2.834, 6.211], [8.578, 9.777, 12.791], [9.361, 1.418, 13.836], [7.929, 9.151, 11.451], [7.66, 3.996, 11.235], [-0.17, 5.42, 15.883], [0.685, 0.925, 9.925], [5.054, 0.957, 11.555], [3.457, 1.497, 5.281], [-0.097, 10.479, 22.333], [3.408, 2.705, 22.541], [8.795, 6.692, 20.294], [4.116, 10.515, 16.659], [5.111, 1.387, 20.363], [6.906, 1.233, 23.922], [6.869, 4.129, 18.728], [6.902, 10.479, 22.335], [5.219, 4.119, 20.673], [5.172, 9.328, 20.675], [1.802, 1.372, 20.435], [5.154, 7.64, 24.353], [6.897, 5.49, 20.228], [3.406, 1.231, 23.92], [8.558, 2.84, 18.892], [6.909, 10.769, 20.218], [1.737, 8.121, 18.948], [1.654, 9.07, 22.817], [8.655, 3.823, 22.837], [8.653, 5.197, 24.306], [1.656, 2.383, 24.357], [8.46, 8.185, 18.919], [5.155, 9.07, 22.817], [-0.116, 10.725, 20.253], [3.165, 1.724, 16.238], [5.257, 2.857, 18.928], [5.134, 8.044, 18.979], [3.417, 5.574, 20.242], [3.478, 10.638, 20.241], [6.904, 6.49, 23.932], [3.404, 6.49, 23.931], [8.612, 9.4, 20.714], [8.654, 7.639, 24.352], [5.153, 10.444, 24.284], [5.111, 6.636, 20.541], [1.652, 5.197, 24.306], [5.156, 3.822, 22.838], [6.886, 9.428, 18.734], [3.299, 1.51, 18.531], [1.67, 9.369, 20.673], [-0.096, 6.489, 23.93], [5.003, 2.715, 16.823], [3.402, 5.23, 22.352], [-0.095, 1.233, 23.92], [5.445, 8.373, 16.759], [1.43, 8.667, 16.923], [3.645, 9.492, 12.291], [-0.097, 5.231, 22.351], [5.154, 5.198, 24.306], [6.905, 5.232, 22.351], [-0.165, 9.248, 18.888], [-0.095, 2.708, 22.542], [8.657, 10.442, 24.285], [1.653, 7.639, 24.351], [3.419, 9.306, 18.793], [3.405, 7.953, 22.536], [-0.096, 7.953, 22.534], [8.655, 9.069, 22.818], [6.802, 6.9, 18.783], [8.689, 4.086, 20.663], [1.656, 3.822, 22.837], [8.656, 2.382, 24.359], [6.904, 7.953, 22.534], [6.906, 2.708, 22.543], [5.42, 8.549, 14.059], [4.836, 6.928, 11.859], [-0.101, 5.501, 20.223], [5.157, 2.382, 24.36], [1.656, 10.444, 24.286], [1.639, 6.633, 20.563], [8.668, 1.373, 20.366], [3.4, 10.478, 22.332], [1.218, 9.294, 15.255], [8.953, 7.153, 17.265], [6.981, 2.559, 11.34], [4.016, 6.415, 14.256], [6.881, 7.961, 11.81], [6.968, 10.446, 15.788], [9.591, 4.623, 18.339], [0.064, 2.025, 18.939], [1.846, 2.691, 19.022], [2.82, 8.744, 14.637], [7.084, 2.358, 14.891], [6.374, 6.273, 13.783], [3.61, 3.192, 14.826], [5.563, 4.142, 13.444], [9.638, 10.166, 15.803], [1.758, 2.942, 17.219], [6.263, 4.966, 15.771], [8.732, 4.016, 12.472], [4.647, 0.526, 14.318], [8.555, 1.024, 15.464], [1.398, 3.981, 20.424], [5.668, 3.459, 15.096], [3.659, 7.766, 12.986], [1.67, 0.563, 15.656], [5.323, 9.661, 15.561], [2.598, 4.861, 13.686], [0.634, 6.409, 18.37], [2.184, 7.044, 12.47], [0.261, 7.723, 14.709]]}, "run_times": ["melt and quench of 2 cells with the learned potential PET-MAD, 64 runs (173 atoms): 2,105 to 6,368 s each on 4 vCPUs (AMD EPYC, Intel Xeon).", "r²SCAN relaxation, 128 runs (173 atoms): 142 to 796 s each on 16 vCPUs (AMD EPYC, Intel Xeon).", "HSE06 single point, 4 runs (173 atoms): 520 to 941 s each on 16 vCPUs (AMD EPYC, Intel Xeon)."]}